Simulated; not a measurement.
{"formula": "Na2PaSnTe4", "space_group": "P2/m", "property": "band gap", "method": {"name": "HSE06, without phonons or spin–orbit coupling", "program": "dft", "known_error": "We have no test on such magnets, and in our tests on four magnetic dioxides of actinides HSE06 missed the measured gap by 0.3 eV on average."}, "notes": ["The least direct gap is taken within one spin.", "Spin–orbit coupling, which is left out, splits the 5f bands of protactinium, and may change this gap markedly.", "HSE06 with spin–orbit coupling isn't set up here for magnets.", "Coordinates of k are in the reciprocal axes of the conventional cell.", "The remaining notes are on the crystal's structure and ground state.", "Few compounds of Pa have been made, so a missing competing phase is likelier than usual.", "A partly filled 5f shell has several states in r²SCAN, and a calculation can end in one that is up to 0.1 eV per atom above the lowest, with another gap and another ranking of the magnetic orders. In our tests, r²SCAN's volumes for metals with moments on uranium, plutonium or americium ran from 6% too small to 15% too large.", "The ground state's moments on protactinium are the spins alone, without the orbital moments that spin–orbit coupling brings. The real moments on protactinium, and their order, may be quite different, and in many such metals they vanish.", "r²SCAN+rVV10 can choose the wrong magnetic order, or give one to a crystal that really has none."], "caution": "Some of these results are doubtful; see the notes after them.", "values": {"band_gap_eV": 1.02, "gap_type": "indirect", "valence_top_at": "zone-boundary point k = (0, 0, 0.5)", "conduction_bottom_at": "Γ", "least_direct_gap_eV": 1.17, "least_direct_gap_at": "zone-boundary point k = (0.5, 0, −0.5)", "band_gap_with_spin_orbit_eV": null}, "structure": {"cell": {"a": 7.722, "b": 4.443, "c": 7.911, "beta": 108.65}, "sites": [["Na", "1a", 0, 0, 0], ["Na", "1f", 0, 0.5, 0.5], ["Pa", "1e", 0.5, 0.5, 0], ["Sn", "1g", 0.5, 0, 0.5], ["Te", "2m", 0.2623, 0, 0.7574], ["Te", "2n", 0.2639, 0.5, 0.2444]], "relaxed_in": "r²SCAN+rVV10", "starting_structure": "a calculated one from the Alexandria database"}, "ground_state": {"method": "r²SCAN+rVV10", "program": "dft", "energy_above_hull_meV_per_atom": 27, "band_gap_eV": 0.09, "band_gap_with_spin_orbit_eV": 0.0, "magnetic_order": "ferromagnetic", "kind_of_order_is_decided_in_this_method": false}, "notes_on_the_results": {"notes": ["Both edges belong to the majority spin.", "HSE06's state is the lower of two that were found with the d or f orbitals filled differently, by 12 meV per atom.", "The remaining notes are on the crystal's structure and ground state.", "The magnetic order is undecided, since the lowest states are too close to rank with confidence."]}, "run_times": {"this_property": ["HSE06 single point with band energies, 2 runs (8 atoms, 45 k-points, bands at 9 k-points, spin-polarised): 7.0 to 9.1 min each on 16 vCPUs (Intel Xeon).", "PBEsol+U single point, 3 runs (8 atoms, 12 k-points, spin-polarised): 23 s to 2.0 min each on 4 vCPUs (Intel Xeon), summing to 3.1 min.", "PBEsol+U search for the lowest filling of the orbitals (8 atoms, 12 k-points, spin-polarised, light settings): 3.8 min on 4 vCPUs (Intel Xeon).", "Together these used 4.8 vCPU-hours."]}}